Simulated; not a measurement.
{"formula": "GaAs", "space_group": "F-43m", "property": "a dopant's or impurity's charge states, levels and formation energy", "of": {"defect": "Se on As's site"}, "series": ["Guests on As's site in GaAs (F-43m)", "Se on As's site in different crystals"], "results": {"r²SCAN": {"method": {"name": "r²SCAN supercell at one k-point, searched from several starting structures in PBEsol, corrected for its size, and set against HSE06's band edges, with the energies of the states that are stable or nearly so from a larger supercell of 128 atoms at four k-points", "program": "VASP 6.6.1 for the supercells and the alignment of the band edges, and our DFT code for the host's permittivities, gap in HSE06 and competing phases, with our own scripts for the search, the relaxations and the size correction", "known_error": "As it's run here, 16 levels of single donors were 0.12 eV from measured ones on average, or 39% of their mean depth. It gave no value for 4 more, which may be the harder ones. The tests of the method as it's run here weren't blind: the calculation, and our rules for which values count, were refined after results on those cases had been seen, though nothing was fitted to them. With earlier builds and no larger supercell, a blind test missed our pass mark on 20 donors, whose depths were 0.15 eV from measured ones on average (75% of the mean depth). Formation energies were checked only for 8 interstitial 3d metals in Si, and were 0.43 eV (16%) from measured ones on average, and mostly too low.", "formation_energies": "They are VASP's, all lowered by 0.01 eV, which is our DFT code's difference from it on single points at a charge of +1, each with its own elements. That is because VASP's PAW files here are lighter."}, "values": {"host_band_gap_in_HSE06_eV": 1.36, "stable_charges": [1, 0], "transition_levels": [{"charges": "+1/0", "rests_on": "a hydrogen-like model with r²SCAN's band mass", "above_valence_band_eV": 1.35, "below_conduction_band_eV": 0.01, "kind": "shallow donor"}], "formation_energy_with_fermi_level_at_valence_band_top_eV": {"+1": -0.3, "0": 1.05}, "formation_energy_with_fermi_level_in_mid_gap_eV": 0.37, "growth_for_these_energies": {"favours_the_defect": "most", "chemical_potentials_from_elements_at_0_K_eV": {"Se": -1.38, "As": -0.9}, "in_equilibrium_with": ["solid GaSe from the Materials Project"]}}, "bader_charges": {"method": "Bader's partition of r²SCAN's density in our DFT code, on VASP's structures and spins, in units of e. They are usually much smaller than formal charges.", "by_the_cell's_charge": {"+1": {"guest": -0.8, "atom_that_it_replaces": -0.77, "nearest_neighbours": [{"element": "Ga", "count": 4, "mean_charge": 0.83, "in_the_perfect_crystal": 0.77}]}}}, "second_code": {"method": "Our DFT code repeated the stable states in r²SCAN as single points on VASP's structures and spins, with its own PAW files and its own energies of the elements. It then searched each for a lower electronic state, with the spin free and the atoms held. The structures, the band edges, any change in a larger supercell and any hydrogen-like estimate are taken from the first calculation, so those aren't checked.", "formation_energy_from_the_elements_in_mid_gap": {"VASP_eV": -0.09, "dft_eV": -0.1}, "search_by_charge": {"+1": "It found no state more than 0.05 eV lower."}}}, "HSE06": {"method": {"name": "HSE06 supercell at one k-point, with the atoms relaxed from where r²SCAN left them after a search in PBEsol, and corrected for its size, with r²SCAN's changes of energy in a larger supercell of 128 atoms at four k-points", "program": "Our DFT code, after the semilocal runs in VASP 6.6.1, with our own scripts for the search, the relaxations and the size correction", "known_error": "As it's run here, 19 levels of single donors were 0.10 eV from measured ones on average, or 32% of their mean depth. It gave no value for 1 more, which may be the harder ones. The tests of the method as it's run here weren't blind: the calculation, and our rules for which values count, were refined after results on those cases had been seen, though nothing was fitted to them. With an earlier build of VASP, no larger supercell and the atoms held, a blind test missed our pass mark on 20 donors, whose depths were 0.13 eV from measured ones on average (59% of the mean depth)."}, "values": {"host_band_gap_eV": 1.36, "stable_charges": [1, 0], "transition_levels": [{"charges": "+1/0", "rests_on": "a hydrogen-like model with r²SCAN's band mass", "above_valence_band_eV": 1.36, "below_conduction_band_eV": 0.0, "kind": "shallow donor"}]}}, "DD-RSH-CAM": {"method": {"name": "DD-RSH-CAM supercell at one k-point, with the atoms relaxed from where r²SCAN left them after a search in PBEsol, and corrected for its size, with r²SCAN's changes of energy in a larger supercell of 128 atoms at four k-points", "program": "Our DFT code, after the semilocal runs in VASP 6.6.1, with our own scripts for the search, the relaxations and the size correction", "known_error": "As it's run here, 20 levels of single donors were 0.15 eV from measured ones on average, or 50% of their mean depth, and mostly too deep. The tests of the method as it's run here weren't blind: the calculation, and our rules for which values count, were refined after results on those cases had been seen, though nothing was fitted to them. With an earlier build of VASP, no larger supercell and the atoms held, a blind test missed our pass mark on 17 donors, whose depths were 0.19 eV from measured ones on average (79% of the mean depth)."}, "values": {"host_band_gap_eV": 1.57, "stable_charges": [1, 0], "transition_levels": [{"charges": "+1/0", "rests_on": "a hydrogen-like model with r²SCAN's band mass", "above_valence_band_eV": 1.57, "below_conduction_band_eV": 0.0, "kind": "shallow donor"}]}}}, "agreement": "The functionals r²SCAN, HSE06 and DD-RSH-CAM agree that this defect can turn positive (a donor level), and that it is stable at a charge of +1 and 0. A level counts here however deep it is, and needn't dope the crystal. The one level that can be compared is (+1/0): r²SCAN, HSE06 and DD-RSH-CAM make it shallow by the same hydrogen-like model, and differ by 1% of the gap. These results aren't independent: the hybrids start from r²SCAN's structures and spins, or from each other's, and try no other charge, and r²SCAN takes HSE06's band edges.", "formation_energy_from_the_elements_in_mid_gap": {"about": "The guest comes from its element at 0 K, and any atom that it replaces returns to its own, so no compound limits their chemical potentials. The Fermi level is in the middle of HSE06's gap, and each method has its own lowest charge there. The elements have r²SCAN's structures and magnetic orders in each method, but for weak moments and moves worth under 0.05 eV, and any change that r²SCAN found in a larger supercell is added in each. Unless it's noted otherwise, the r²SCAN and rev-vdW-DF2 values are VASP's, shifted by our DFT code's difference from it on single points in r²SCAN. The HSE06 value comes from the same code and supercells as its levels, with no dispersion forces. The rev-vdW-DF2 value comes from single points in VASP on r²SCAN's structures and spins, at each charge within 0.5 eV of the lowest in r²SCAN. HSE06's and rev-vdW-DF2's formation energies haven't been checked against measurements.", "r²SCAN": {"program": "VASP, shifted towards our DFT code", "charge": 1, "energy_eV": -0.1}, "HSE06": {"program": "our DFT code", "charge": 1, "energy_eV": -0.17, "by_charge_with_fermi_level_at_valence_band_top_eV": {"+1": -0.85}}, "rev-vdW-DF2": {"program": "VASP, shifted towards our DFT code", "charge": 1, "energy_eV": -0.09}, "agreement": {"on_the_sign": "too near zero to tell", "spread_eV": 0.08, "spread_as_percent_of_the_mean_size": 67}}, "explaining_quantities": {"about": "These are for the first supercell, and the charges that came out stable, except those whose energy is only an estimate. Each functional relaxes from the last one's structure, and stops once it's predicted to gain under 8 meV more (16 in r²SCAN, after its first step), so distances may be a few hundredths of an Å off its own minimum, or still the last one's. One k-point can split bonds that should be equal, by as much as 6% for a soft centre in a narrow gap, and so a splitting of that size doesn't show a real distortion. A guest's move off its site may be false too. Orbitals are Kohn–Sham ones at the supercell's one k-point, which misses the band edges, and count from that functional's own valence-band top with no correction for the cell's charge, so they aren't transition levels. The nearest atoms needn't all be bonded.", "host_band_edges_on_r²SCAN's_structure_with_the_mean_potentials_aligned": {"r²SCAN": {"valence_band_top_eV": 0.0, "conduction_band_bottom_eV": 0.93}, "HSE06": {"valence_band_top_eV": -0.17, "conduction_band_bottom_eV": 1.19}}, "host_static_permittivity_in_r²SCAN_principal_values": [13.6, 13.6, 13.6], "r²SCAN": {"moments_and_shares": "within VASP's atomic spheres", "nearest_atoms_of_the_replaced_atom_Å": {"Ga": [2.45, 2.45, 2.45, 2.45]}, "by_charge": {"+1": {"no_atom_moved_in_this_functional": true, "nearest_atoms_Å": {"Ga": [2.55, 2.55, 2.57, 2.57]}, "guest_off_its_site_Å": 0.01, "largest_move_of_a_host_atom_Å": 0.11, "the_cell's_moment_μB": 0, "highest_filled_orbital": {"eV": -0.21, "percent_on_the_guest": 2}, "lowest_empty_orbital": {"eV": 1.67, "percent_on_the_guest": 9}}}}, "HSE06": {"moments_and_shares": "Hirshfeld's and Voronoi's, in our DFT code", "nearest_atoms_of_the_replaced_atom_Å": {"Ga": [2.45, 2.45, 2.45, 2.45]}, "by_charge": {"+1": {"no_atom_moved_in_this_functional": true, "nearest_atoms_Å": {"Ga": [2.55, 2.55, 2.57, 2.57]}, "guest_off_its_site_Å": 0.01, "largest_move_of_a_host_atom_Å": 0.11, "the_cell's_moment_μB": 0, "highest_filled_orbital": {"eV": -0.28, "percent_on_the_guest": 1}, "lowest_empty_orbital": {"eV": 2.11, "percent_on_the_guest": 8}}}}, "DD-RSH-CAM": {"moments_and_shares": "Hirshfeld's and Voronoi's, in our DFT code", "nearest_atoms_of_the_replaced_atom_Å": {"Ga": [2.45, 2.45, 2.45, 2.45]}, "by_charge": {"+1": {"no_atom_moved_in_this_functional": true, "nearest_atoms_Å": {"Ga": [2.55, 2.55, 2.57, 2.57]}, "guest_off_its_site_Å": 0.01, "largest_move_of_a_host_atom_Å": 0.11, "the_cell's_moment_μB": 0, "highest_filled_orbital": {"eV": -0.26, "percent_on_the_guest": 1}, "lowest_empty_orbital": {"eV": 2.18, "percent_on_the_guest": 8}}}}}, "structure": {"host": {"relaxed_in": "r²SCAN", "relaxed_by": "our DFT code", "cell": {"a": 5.668}, "sites": [["Ga", "4a", 0, 0, 0], ["As", "4c", 0.25, 0.25, 0.25]], "starting_structure": "a measured one from the Crystallography Open Database"}, "defect_in_r²SCAN": {"supercell_vectors_Å": [[-8.502, 0.0, 8.502], [0.0, 8.502, 8.502], [-8.502, 8.502, 0.0]], "the_16_nearest_atoms_from_the_guest_by_charge_Å": {"+1": [["Ga", 1.48, -1.46, 1.48], ["Ga", -1.48, -1.45, -1.48], ["Ga", 1.47, 1.5, -1.48], ["Ga", -1.48, 1.5, 1.47], ["As", 2.84, -2.83, -0.02], ["As", -0.02, -2.83, 2.84], ["As", -2.84, -2.82, 0.01], ["As", 0.02, -2.82, -2.84], ["As", -2.84, 0.0, 2.84], ["As", 2.84, 0.0, -2.84], ["As", 2.84, 0.04, 2.84], ["As", -2.85, 0.04, -2.85], ["As", 2.84, 2.86, 0.02], ["As", 0.02, 2.86, 2.84], ["As", -2.85, 2.86, -0.03], ["As", -0.03, 2.86, -2.85]]}}}, "notes": {"on all the methods": ["Charges from +1 to −1 were calculated, in a supercell of 54 atoms whose images lie 12.0 Å apart. There, at one mean-value k-point, away from Γ, VASP relaxed 17 defect structures with PBEsol, and then, with r²SCAN, the best at each charge that the defect held. A relaxation stops, often at its first step in the second functional, once it is predicted to gain under 4 meV more in the first or 8 meV in the second (16 after its first step), and that gain is counted. One that runs out of steps may have up to 50 meV left. The size correction (after Kumagai and Oba) uses a static permittivity of 13.6. Of the structures in PBEsol, 4 began from random distortions, at a charge of +1. Where PBEsol left other forms near the best there, the lowest few were relaxed in r²SCAN too. Last, three in PBEsol began from the best structure of a nearby charge. That stage found no clearly lower state that is counted.", "At a charge of +1, it has 4 Ga at 2.56 Å, where As had 4 Ga at 2.45 Å.", "At a charge of −1 the extra electrons spread widely from each of the search's usual starting structures that settled in PBEsol, whose conduction band lies too low. So three distorted starting structures were relaxed again at a k-point where that band lies 0.32 eV higher. The lowest structure that kept those electrons localised was relaxed in r²SCAN at the usual k-point, and kept them there too.", "Only the nearest neighbours are listed, so longer bonds may be left out.", "Every value leaves out spin–orbit coupling, which in r²SCAN narrows the host's gap by 0.11 eV (11%).", "The host was relaxed with its symmetry kept. On a coarser k-mesh that both codes took, VASP's gap with the supercell's PAW files differs from our DFT code's in HSE06 by −0.016 eV (−1.2%), and in DD-RSH-CAM by −0.075 eV (−4.7%). The conduction-band bottom is set by our DFT code's gap, so depths below it from VASP's cells would change by as much against VASP's own.", "DD-RSH-CAM's share of exact exchange comes from the electronic permittivity in r²SCAN, and wasn't made self-consistent. Fitted to the screening in the random-phase approximation on r²SCAN's bands, its inverse range is 1.20 Å⁻¹.", "The search can still miss a lower structure. In 91 settled defects of a random sample, twelve further random starting structures at each charge that they held lowered the least energy at some Fermi level by over 0.1 eV in 11, in r²SCAN's first supercell. The median of those falls was 0.4 eV (17% of the gap), and the largest 1.9 eV. Counting unstable charges too, 27 of 424 states fell by over 0.1 eV. This record's values include no such further random structures.", "To scale any error here, 0.1 eV is 7.4% of this crystal's gap in HSE06. The tests and other runs of ours that the methods' notes cite mostly used earlier builds of the programs."], "on r²SCAN": ["Aligned by the mean electrostatic potential, HSE06's valence-band top lies 0.17 eV below r²SCAN's, and its conduction-band bottom 0.25 eV above r²SCAN's, whose gap is 0.93 eV with the supercell's settings. Unless it is said below, a deep level stays put while those edges move, so its depth changes by that edge's shift.", "With r²SCAN, VASP also relaxed the states that are stable or nearly so in a larger supercell, of 128 atoms whose images lie 16.0 Å apart, and corrected them likewise. That changed their energies by 0.00 eV at +1. In that cell they and the perfect crystal were last relaxed with four k-points in place of one, which by itself changed their energies by up to 0.01 eV. The results include those changes, while the structures are the first cell's. Any other charge takes the change of the nearest one that was repeated. Counting from the valence-band top, the first cell alone gave (+1/0) shallow, under 0.01 eV from the conduction-band bottom by a hydrogen-like model.", "The level (+1/0) is shallow: no deeper state of its electron was found by a search that began in PBEsol, and a hydrogen-like model with a calculated band mass of 0.072 free-electron masses binds it by under 0.01 eV.", "With the Fermi level at the valence-band top, the formation energy is 3.32 eV at a charge of −1. By these runs that charge is never stable, and in a larger cell the defect may not keep it.", "With the Fermi level less than 0.30 eV above the valence-band top its energy is below zero, so it would form until it had pushed the Fermi level back.", "The chemical potentials rest on energies at 0 K in r²SCAN, by our DFT code, of the elements, the host and any competing phases, each relaxed within its symmetry and searched for lower magnetic states in small cells. Those phases were picked from lists of known and predicted crystals by earlier calculations and learned potentials' estimates, so one may have been missed. Unmeasured cells that seem to be only the host with a little of the guest weren't counted.", "The formation energy depends only on the difference between the two chemical potentials, and other pairs may give the same."], "on HSE06": ["Our DFT code then relaxed the perfect cell and three of the defect's structures in HSE06, on the same lattice. The perfect cell's atoms hardly moved. The valence-band top is the perfect cell's highest level, moved by HSE06's step from its k-point to the true top, and the gap of 1.4 eV is HSE06's by our DFT code.", "At each structure's end our DFT code searched for a lower electronic state, with the net spin free. The atoms were held in that search, so it can miss a state that is lower only once they have moved. For the states that count it found none more than 0.03 eV lower.", "With r²SCAN, VASP also relaxed the states that are stable or nearly so in a larger supercell, of 128 atoms whose images lie 16.0 Å apart, and corrected them likewise. That changed their energies by 0.00 eV at +1. In that cell they and the perfect crystal were last relaxed with four k-points in place of one, which by itself changed their energies by up to 0.01 eV. HSE06 wasn't run in that cell, and its energies at those charges are given the same changes. Any other charge takes the change of the nearest one that was repeated.", "As the Fermi level rises through the gap, the defect's charge goes from +1 to 0. (+1/0) is shallow: no deeper state of its electron was found, and a hydrogen-like model with a calculated band mass of 0.072 free-electron masses binds it by under 0.01 eV. No negative state was found to be stable in the gap.", "Counting from the valence-band top, the study from r²SCAN's energies, in the same gap, has (+1/0) shallow, under 0.01 eV from the conduction-band bottom by a hydrogen-like model.", "The defect's own relaxation in HSE06 gained 0.00 eV at +1, 0.01 eV at 0 and 0.01 eV at −1.", "A shallow level's depth isn't the hybrid's own, since the model takes the mass and permittivity that the study in r²SCAN used."], "on DD-RSH-CAM": ["Our DFT code then relaxed the perfect cell and three of the defect's structures in DD-RSH-CAM, on the same lattice. The perfect cell's atoms hardly moved. The valence-band top is the perfect cell's highest level, moved by DD-RSH-CAM's step from its k-point to the true top, and the gap of 1.6 eV is DD-RSH-CAM's by our DFT code. DD-RSH-CAM's share of exact exchange falls from 100% at short range to 9% at long range, which is the inverse of the crystal's electronic permittivity, and is half way between at 0.4 Å.", "At each structure's end our DFT code searched for a lower electronic state, with the net spin free. The atoms were held in that search, so it can miss a state that is lower only once they have moved. For the states that count it found none more than 0.03 eV lower.", "With r²SCAN, VASP also relaxed the states that are stable or nearly so in a larger supercell, of 128 atoms whose images lie 16.0 Å apart, and corrected them likewise. That changed their energies by 0.00 eV at +1. In that cell they and the perfect crystal were last relaxed with four k-points in place of one, which by itself changed their energies by up to 0.01 eV. DD-RSH-CAM wasn't run in that cell, and its energies at those charges are given the same changes. Any other charge takes the change of the nearest one that was repeated.", "As the Fermi level rises through the gap, the defect's charge goes from +1 to 0. (+1/0) is shallow: no deeper state of its electron was found, and a hydrogen-like model with a calculated band mass of 0.072 free-electron masses binds it by under 0.01 eV. No negative state was found to be stable in the gap (though the crossing (+1/−1) lies only 0.34 eV inside the conduction band).", "Counting from the valence-band top, the study from r²SCAN's energies, in HSE06's gap of 1.4 eV, has (+1/0) shallow, under 0.01 eV from the conduction-band bottom by a hydrogen-like model.", "At a charge of −1 it can rearrange, but the best such structure that was found misses being stable by 0.69 eV where it comes nearest: it has 3 Ga at 2.49 Å, where As had 4 Ga at 2.45 Å (of which 1 Ga is now 3.71 Å away), and one Ga atom has moved 1.5 Å away from the defect's site.", "The defect's own relaxation in DD-RSH-CAM gained 0.00 eV at +1, 0.01 eV at 0 and 0.01 eV at −1.", "A shallow level's depth isn't the hybrid's own, since the model takes the mass and permittivity that the study in r²SCAN used."]}, "run_times": ["HSE06 single point, with a search for lower states, in our DFT code (54 atoms): 153 s on 8 vCPUs (AMD EPYC).", "HSE06 relaxation, with a search for lower states, in our DFT code (54 atoms): 97 s on 8 vCPUs (AMD EPYC).", "HSE06 band edges of the host in our DFT code (2 atoms): 4 s on 16 vCPUs (AMD EPYC).", "HSE06 relaxation, with a search for lower states, in our DFT code, 3 runs (54 atoms): 13 to 23 s each on one H200.", "DD-RSH-CAM single point, with a search for lower states, in our DFT code (54 atoms): 197 s on 8 vCPUs (AMD EPYC).", "DD-RSH-CAM relaxation, with a search for lower states, in our DFT code (54 atoms): 93 s on 8 vCPUs (AMD EPYC).", "DD-RSH-CAM band edges of the host in our DFT code (2 atoms): 6 s on 16 vCPUs (AMD EPYC).", "DD-RSH-CAM relaxation, with a search for lower states, in our DFT code, 3 runs (54 atoms): 20 to 41 s each on one H200.", "HSE06 single point of a reference in our DFT code, 2 runs (2 to 3 atoms): 17 to 28 s each on 8 vCPUs (AMD EPYC).", "r²SCAN single point, with a search for lower states, in our DFT code, 2 runs (54 atoms): 35 to 40 s each on 8 vCPUs (AMD EPYC).", "r²SCAN single point of a reference in our DFT code, 2 runs (2 to 3 atoms): 3 to 5 s each on 8 vCPUs (AMD EPYC)."]}